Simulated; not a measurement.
{"formula": "La2Ir12P7", "space_group": "P-6", "property": "optical response and colour of a metal", "method": {"name": "r²SCAN", "program": "dft", "known_error": "In our tests on 21 metals, its reflectance near 633 nm missed the measured one by 4 percentage points in the median, but by 19 to 28 in copper, TiN and AuAl₂, and in an earlier test by 38 in VN."}, "notes": ["The spectrum is that of independent particles, without local fields or spin–orbit coupling. The free electrons' damping isn't calculated, but taken as 0.1 eV. The transitions between bands are smeared by 0.1 eV, and their lifetimes, which would smooth peaks and dips, are left out.", "A reflectance is a flat surface's at normal incidence, and the colour is that of its mirror reflection in daylight. They and ε are means over polarisations. The film is free-standing and has that mean ε, and the sunlight is AM1.5G. The sphere is far smaller than the wavelength, and a value for a range is a mean over photon energy.", "r²SCAN misplaces the f levels of La, so the transitions from or to them are unreliable.", "The lowest plasmon is taken as the first energy at which ε₁ rises through zero with an ε₂ under 2, or under 5 if that zero is sharp."], "structure": {"cell": {"a": 9.682, "c": 3.955}, "sites": [["La", "1a", 0, 0, 0], ["La", "1d", "1/3", "2/3", 0.5], ["Ir", "3j", 0.1147, 0.3964, 0], ["Ir", "3j", 0.4013, 0.2278, 0], ["Ir", "3k", 0.0495, 0.7866, 0.5], ["Ir", "3k", 0.5111, 0.0556, 0.5], ["P", "1e", "2/3", "1/3", 0], ["P", "3j", 0.0731, 0.6182, 0], ["P", "3k", 0.266, 0.0478, 0.5]], "relaxed_in": "r²SCAN", "starting_structure": "a calculated one from the Alexandria database"}, "values": {"unscreened_plasma_energy_of_free_electrons_eV": 1.84, "least_unscreened_plasma_energy_over_polarisations_eV": 1.68, "polarisation_of_plasmon_and_onset": "along c", "lowest_plasmon_eV": null, "interband_onset_eV": null, "reflectance_percent": {"450 nm": 47, "550 nm": 48, "633 nm": 47, "650 nm": 47}, "permittivity_at_633_nm": {"ε1": 11, "ε2": 19}, "interband_ε2": {"0.5 eV": 44, "0.75 eV": 23, "1 eV": 19, "1.25 eV": 25, "1.5 eV": 21, "2 eV": 19, "3 eV": 15, "5 eV": 12}, "colour_CIELAB": {"L*": 75, "a*": -1, "b*": 1, "C*": 1}, "sunlight_absorbed_by_an_opaque_piece_percent": 50, "daylight_through_a_10_nm_film_percent": 22, "width_of_hyperbolic_range_eV": 0.0, "absorption_of_a_small_sphere_in_water_um2_per_um3": {"400 to 700 nm": 11, "700 to 1350 nm": 4.3}, "mean_interband_ε2_from_800_to_2500_nm": 24}, "ground_state": {"method": "r²SCAN", "program": "dft", "energy_above_hull_meV_per_atom": 78, "magnetic_order": "none"}, "notes_on_the_results": {"notes": ["The free electrons' plasma energy is 1.84 eV (1.7 across c and 2.1 along c). The plasmon is given for light polarised along c, where the crystal conducts best. That polarisation's ε₁ first rises through zero at 0.72 eV, but with an ε₂ of 31 that is too damped to count as a plasmon. That polarisation has no plasmon up to 24 eV.", "Up to 8 eV, the mean ε₂ of the transitions between bands has a local peak of 25 at 1.3 eV. For light polarised along c, the ε₂ of the transitions between bands is already over 1 at 0.3 eV, the lowest energy that is looked at, so no onset is given.", "At 633 nm, depending on the polarisation, it reflects 50% across c and 42% along c, a contrast of 8 points.", "The absorption of a small sphere of it in water has no strong, clear peak between 0.5 and 5 eV, but rises to 38 μm² per μm³ by 5 eV. The sphere's plasmon needs ε₁ near −3.5 and a small ε₂.", "From 7.58 eV to 8 eV, the highest that is looked at, ε₁ is negative for one polarisation and positive for another, and that is the widest of several such stretches. But to count as hyperbolic it has to be larger in size than ε₂ in both, and no such range is 0.05 eV wide. Within that stretch it comes nearest at 7.81 eV, where ε is −0.57 + 8.8i across c and 0.53 + 8.0i along c."]}, "run_times": {"this_property": ["r²SCAN single point with independent-particle optics (21 atoms, 275 k-points, 312 bands, k·p interpolation between the k-points): 74 s on 16 vCPUs (Intel Xeon)."]}}